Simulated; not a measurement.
{"formula": "SrNi2Sn", "space_group": "P6_3/mmc", "property": "plasma frequency and Fermi velocity", "method": {"name": "r²SCAN", "program": "The DFT code and BoltzTraP2 26.3.1", "known_error": "In our tests on 28 metals, its plasma frequencies missed the measured ones by 13% in the median and were mostly too high, most of all in the magnets Fe and FeSn, at 1.7 and 2.6 times the measured."}, "notes": ["BoltzTraP2 interpolated the bands from 240 irreducible k-points. The sums over the Fermi surface are at 300 K, without spin–orbit coupling. The plasma frequency is Drude's, unscreened. All electrons are taken to have one mean free path λ, which isn't calculated. Correlations that make electrons heavier are left out."], "structure": {"cell": {"a": 4.347, "c": 10.535}, "sites": [["Sr", "2c", "1/3", "2/3", 0.25], ["Ni", "4f", "1/3", "2/3", 0.5308], ["Sn", "2a", 0, 0, 0]], "relaxed_in": "r²SCAN", "starting_structure": "a calculated one from the Alexandria database"}, "values": {"plasma_frequency_eV": 4.91, "rms_fermi_velocity_1e5_m_per_s": 5.91, "resistivity_times_mean_free_path_1e-16_ohm_m2": 12.6, "lowest_plasma_frequency_eV": 1.89, "highest_plasma_frequency_eV": 5.87, "resistivity_times_mean_free_path_along_best_axis_1e-16_ohm_m2": 8.95, "resistivity_times_mean_free_path_along_worst_axis_1e-16_ohm_m2": 65.2}, "ground_state": {"method": "r²SCAN", "program": "dft", "energy_above_hull_meV_per_atom": 77, "magnetic_order": "none"}, "notes_on_the_results": {"notes": ["The plasma frequency is 5.87 eV in the ab plane and 1.89 along c, with a root mean square of 4.91. On their own k-mesh, these sums have 0.57 states per eV and atom at the Fermi level.", "The resistivity times λ is 8.95 × 10⁻¹⁶ Ω m² in the ab plane and 65.2 along c, with a harmonic mean of 12.6."]}, "run_times": {"this_property": ["r²SCAN single point with band energies, 2 runs (8 atoms, 324 k-points): 15 s (bands at 48 k-points) and 21 s (bands at 108 k-points) on 4 vCPUs (Intel Xeon).", "r²SCAN single point with band energies, 3 runs (8 atoms, 324 k-points): from 12 s (bands at 320 k-points) to 18 s (bands at 240 k-points) on 16 vCPUs (Intel Xeon), summing to 46 s.", "BoltzTraP2, band interpolation and Boltzmann transport, 3 runs (8 atoms, 5 bands): from 4 s (108 irreducible k-points) to 6 s (240 irreducible k-points) on 4 vCPUs (AMD EPYC), summing to 15 s.", "Together these used 16 vCPU-minutes."]}}